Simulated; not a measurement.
{"formula": "Ca5CuAg4", "space_group": "P4/mmm", "property": "relaxed structure and formation energy", "method": {"name": "r²SCAN", "program": "dft", "known_error": "On alloys and other crystals with few anions or none in our tests, it missed measured formation enthalpies by 0.05 eV per atom and volumes by 1.5% on average. Its competing phases and elements may have used any of our builds. Put on one zero, their energies agreed within 0.13 meV per atom in nine of ten, but about one magnetic run in fifty ended in another state."}, "notes": ["A learned potential took the relaxation's first steps, and DFT finished it. No distortion of lower symmetry was looked for, except any that an order of spins or orbitals brings, so the crystal may be unstable against one.", "The hull is built from a list of measured and predicted phases of these elements, in the same method. Most of those were relaxed by a learned potential and then loosely by DFT, which in a few left the potential's cell as it was.", "In our tests the cohesive energies of 22 transition metals missed by 0.4 eV per atom on average, and a compound carries its elements' errors in proportion.", "The states at the Fermi level are averaged over about 0.1 eV.", "A label such as Ca1 counts that element's sites, in the structure's order.", "The formation energy is relative to fcc Ca, fcc Cu and fcc Ag.", "Our list of phases has no other structure of this formula, so none was compared."], "structure": {"cell": {"a": 3.659, "c": 18.231}, "sites": [["Ca", "1a", 0, 0, 0], ["Ca", "2g", 0, 0, 0.2028], ["Ca", "2g", 0, 0, 0.4062], ["Cu", "1d", 0.5, 0.5, 0.5], ["Ag", "2h", 0.5, 0.5, 0.1016], ["Ag", "2h", 0.5, 0.5, 0.3046]], "relaxed_in": "r²SCAN", "before_relaxation": {"source": "a calculated one from the Alexandria database", "space_group": "P4/mmm", "cell": {"a": 3.714, "c": 18.31}, "sites": [["Ca", "1a", 0, 0, 0], ["Ca", "2g", 0, 0, 0.2026], ["Ca", "2g", 0, 0, 0.4057], ["Cu", "1d", 0.5, 0.5, 0.5], ["Ag", "2h", 0.5, 0.5, 0.1014], ["Ag", "2h", 0.5, 0.5, 0.3044]]}}, "values": {"formation_energy_eV_per_atom": -0.218, "energy_above_hull_meV_per_atom": 50, "cohesive_energy_eV_per_atom": 2.8, "band_gap_eV": 0.0, "states_at_fermi_level_per_eV_per_atom": 0.78, "unenhanced_sommerfeld_coefficient_mJ_per_K2_per_mol_of_atoms": 1.84, "density_g_per_cm3": 4.73, "volume_Å3_per_atom": 24.41, "magnetic_order": "none", "dimensions_of_bonding": 3, "is_polar": false, "nearest_neighbours_Å": {"Ca–Cu": 3.1, "Ca–Ag": 3.18}, "neighbours": {"Ca1": "8 Ag at 3.18 Å and 6 Ca (4 at 3.66 and 2 at 3.70 Å)", "Ca2": "8 Ag at 3.18 Å and 6 Ca (4 at 3.66, 1 at 3.70 and 1 at 3.71 Å)", "Ca3": "4 Cu at 3.10 Å, 4 Ag at 3.18 Å and 6 Ca (1 at 3.42, 4 at 3.66 and 1 at 3.71 Å)", "Cu": "8 Ca at 3.10 Å and 2 Ag at 3.56 Å", "Ag1": "8 Ca at 3.18 Å and 6 Ag (4 at 3.66 and 2 at 3.70 Å)", "Ag2": "8 Ca at 3.18 Å, 1 Cu at 3.56 Å and 5 Ag (4 at 3.66 and 1 at 3.70 Å)"}, "shortest_distances_of_other_pairs_Å": {"Cu–Cu": 3.66}, "lowest_mixture_of_other_formulas": [{"formula": "CaAg", "space_group": "Pnma", "share_of_atoms": 0.56, "formation_energy_eV_per_atom": -0.308, "structure_is_by_analogy": true}, {"formula": "Ca5Ag3", "space_group": "I4/mcm", "share_of_atoms": 0.32, "formation_energy_eV_per_atom": -0.257, "structure_is_from": "the Materials Project"}, {"formula": "CaCu5", "space_group": "P6/mmm", "share_of_atoms": 0.12, "formation_energy_eV_per_atom": -0.115, "structure_is_from": "the Materials Project"}], "energy_above_that_mixture_meV_per_atom": 50}, "notes_on_the_results": {"notes": ["The CaAg in the mixture lies 2 meV per atom below a measured form, which is in space group Cmcm (COD 1509163).", "No lower state came from starting with parallel spins."]}, "run_times": {"relaxation_and_ground_state": ["The learned potential PET-MAD, first guess at the structure, which DFT may not use (10 atoms): 18 s on 4 vCPUs (AMD EPYC).", "r²SCAN single point, 5 runs (10 atoms): from 10 s (128 k-points, light settings) to 20 s (392 k-points) on 4 vCPUs (AMD EPYC), summing to 78 s.", "r²SCAN relaxation (10 atoms, 162 k-points, 4 steps): 11 s on 16 vCPUs (AMD EPYC).", "r²SCAN single point with band energies (10 atoms, 256 k-points, bands at 124 k-points): 15 s on 16 vCPUs (AMD EPYC).", "Together these used 13 vCPU-minutes."]}}